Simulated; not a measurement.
{"series": "Guests making the same hops into vacancies of amorphous Co₆₉W₁₄P₁₇: hop 2, between sites of Co", "what_changes": "the guest", "about": "These values are gathered from the members' own records, and the series may have further members that aren't given here. A pair of members is compared in the methods that have both. The methods disagree on it if two put it in opposite orders, each by more than any stated margin, and it's otherwise too close to tell if one is within that margin. Signs are counted likewise. A percentage is null where the mean size is within the margin. Agreement between methods doesn't show that they're right.", "quantities": [{"quantity": "the energy of putting the guest on that site, against both elements, in eV", "methods_and_checks": ["Plane-wave PAW DFT, on paths that a learned potential proposed, in cells of 100 to 120 atoms that learned potentials quenched. The other methods are single points on them, and PBEsol's and RPBE's are scaled to their own volumes. This missed its check. In 16 cases in Pd–Cu–Si and Fe–Ni–B glasses, changes between guests in the main method's mean activation over the host's own atom were set against those in measured activation energies of diffusion (as tabulated by Faupel et al., Rev. Mod. Phys., 2003). They were off by a mean of 0.92 eV, or 105% of their measured size, and 20 of the 45 over 0.3 eV had the right sign. No barrier, binding, substitution energy or vacancy's energy was checked by itself. Sites differ, and one guest's barriers in one host scatter by a median 60% of their mean."], "members": [{"member": "Li"}, {"member": "Be"}, {"member": "B"}, {"member": "Na"}, {"member": "Mg"}, {"member": "Al"}, {"member": "Si"}, {"member": "P"}, {"member": "K"}, {"member": "Ti"}, {"member": "Cr"}, {"member": "Mn"}, {"member": "Fe"}, {"member": "Ni"}, {"member": "Cu"}, {"member": "Zn"}, {"member": "Ga"}, {"member": "Ge"}, {"member": "Y"}, {"member": "Zr"}, {"member": "Nb"}, {"member": "Mo"}, {"member": "Ru"}, {"member": "Rh"}, {"member": "Pd"}, {"member": "Ag"}, {"member": "In"}, {"member": "Sn"}, {"member": "Sb"}, {"member": "La"}, {"member": "Hf"}, {"member": "Ta"}, {"member": "W"}, {"member": "Re"}, {"member": "Ir"}, {"member": "Pt"}, {"member": "Au"}, {"member": "Bi"}]}, {"quantity": "the guest's binding to the vacancy, positive where they attract, in eV", "methods_and_checks": ["Plane-wave PAW DFT, on paths that a learned potential proposed, in cells of 100 to 120 atoms that learned potentials quenched. The other methods are single points on them, and PBEsol's and RPBE's are scaled to their own volumes. This missed its check. In 16 cases in Pd–Cu–Si and Fe–Ni–B glasses, changes between guests in the main method's mean activation over the host's own atom were set against those in measured activation energies of diffusion (as tabulated by Faupel et al., Rev. Mod. Phys., 2003). They were off by a mean of 0.92 eV, or 105% of their measured size, and 20 of the 45 over 0.3 eV had the right sign. No barrier, binding, substitution energy or vacancy's energy was checked by itself. Sites differ, and one guest's barriers in one host scatter by a median 60% of their mean."], "members": [{"member": "Li"}, {"member": "Be"}, {"member": "B"}, {"member": "Na"}, {"member": "Mg"}, {"member": "Al"}, {"member": "Si"}, {"member": "P"}, {"member": "K"}, {"member": "Ti"}, {"member": "Cr"}, {"member": "Mn"}, {"member": "Fe"}, {"member": "Ni"}, {"member": "Cu"}, {"member": "Zn"}, {"member": "Ga"}, {"member": "Ge"}, {"member": "Y"}, {"member": "Zr"}, {"member": "Nb"}, {"member": "Mo"}, {"member": "Ru"}, {"member": "Rh"}, {"member": "Pd"}, {"member": "Ag"}, {"member": "In"}, {"member": "Sn"}, {"member": "Sb"}, {"member": "La"}, {"member": "Hf"}, {"member": "Ta"}, {"member": "W"}, {"member": "Re"}, {"member": "Ir"}, {"member": "Pt"}, {"member": "Au"}, {"member": "Bi"}]}, {"quantity": "the hop's barrier, in eV", "methods_and_checks": ["Plane-wave PAW DFT, on paths that a learned potential proposed, in cells of 100 to 120 atoms that learned potentials quenched. The other methods are single points on them, and PBEsol's and RPBE's are scaled to their own volumes. This missed its check. In 16 cases in Pd–Cu–Si and Fe–Ni–B glasses, changes between guests in the main method's mean activation over the host's own atom were set against those in measured activation energies of diffusion (as tabulated by Faupel et al., Rev. Mod. Phys., 2003). They were off by a mean of 0.92 eV, or 105% of their measured size, and 20 of the 45 over 0.3 eV had the right sign. No barrier, binding, substitution energy or vacancy's energy was checked by itself. Sites differ, and one guest's barriers in one host scatter by a median 60% of their mean."], "members": [{"member": "Li"}, {"member": "Be"}, {"member": "B"}, {"member": "Na"}, {"member": "Mg"}, {"member": "Al"}, {"member": "Si"}, {"member": "P"}, {"member": "K"}, {"member": "Ti"}, {"member": "Cr"}, {"member": "Mn"}, {"member": "Fe"}, {"member": "Co"}, {"member": "Ni"}, {"member": "Cu"}, {"member": "Zn"}, {"member": "Ga"}, {"member": "Ge"}, {"member": "Y"}, {"member": "Zr"}, {"member": "Nb"}, {"member": "Mo"}, {"member": "Ru"}, {"member": "Rh"}, {"member": "Pd"}, {"member": "Ag"}, {"member": "In"}, {"member": "Sn"}, {"member": "Sb"}, {"member": "La"}, {"member": "Hf"}, {"member": "Ta"}, {"member": "W"}, {"member": "Re"}, {"member": "Ir"}, {"member": "Pt"}, {"member": "Au"}, {"member": "Bi"}]}, {"quantity": "the energy of forming the vacancy beside the guest and making the hop, over that for the host's own atom, in eV", "methods_and_checks": ["Plane-wave PAW DFT, on paths that a learned potential proposed, in cells of 100 to 120 atoms that learned potentials quenched. The other methods are single points on them, and PBEsol's and RPBE's are scaled to their own volumes. This missed its check. In 16 cases in Pd–Cu–Si and Fe–Ni–B glasses, changes between guests in the main method's mean activation over the host's own atom were set against those in measured activation energies of diffusion (as tabulated by Faupel et al., Rev. Mod. Phys., 2003). They were off by a mean of 0.92 eV, or 105% of their measured size, and 20 of the 45 over 0.3 eV had the right sign. No barrier, binding, substitution energy or vacancy's energy was checked by itself. Sites differ, and one guest's barriers in one host scatter by a median 60% of their mean."], "members": [{"member": "Li"}, {"member": "Be"}, {"member": "B"}, {"member": "Na"}, {"member": "Mg"}, {"member": "Al"}, {"member": "Si"}, {"member": "P"}, {"member": "K"}, {"member": "Ti"}, {"member": "Cr"}, {"member": "Mn"}, {"member": "Fe"}, {"member": "Ni"}, {"member": "Cu"}, {"member": "Zn"}, {"member": "Ga"}, {"member": "Ge"}, {"member": "Y"}, {"member": "Zr"}, {"member": "Nb"}, {"member": "Mo"}, {"member": "Ru"}, {"member": "Rh"}, {"member": "Pd"}, {"member": "Ag"}, {"member": "In"}, {"member": "Sn"}, {"member": "Sb"}, {"member": "La"}, {"member": "Hf"}, {"member": "Ta"}, {"member": "W"}, {"member": "Re"}, {"member": "Ir"}, {"member": "Pt"}, {"member": "Au"}, {"member": "Bi"}]}]}